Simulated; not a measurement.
{"formula": "K2Zr(BO3)2", "space_group": "R-3m", "property": "elastic stiffness", "method": {"name": "r²SCAN, from the stresses under strains of about 1% with the atoms relaxed, at 0 K", "program": "dft", "known_error": "In our tests of r²SCAN on semiconductors and insulators without moments, the bulk modulus was typically 6% from the measured one (167 crystals), and the shear modulus 4%, mostly too high (57)."}, "notes": ["The constants are the independent ones, in Voigt's notation, with x along a and y in the plane of a and b.", "The first three moduli are a polycrystal's, as Hill's means of Reuss's and Voigt's bounds, and they give the sound speeds and the Debye temperature. The hydrostatic bulk modulus is a single crystal's, in the limit of zero pressure. The minimum conductivity is Cahill's estimate of what vibrations alone would carry in the same solid fully disordered, at high temperature, and isn't the crystal's.", "An elastically stable crystal can still have unstable vibrations.", "The remaining notes are on the crystal's structure and ground state.", "The gap in r²SCAN is typically 20 to 30% too narrow, by our tests."], "caution": "Some of these results are doubtful; see the notes after them.", "structure": {"cell": {"a": 5.297, "c": 17.456}, "sites": [["K", "6c", 0, 0, 0.21], ["Zr", "3a", 0, 0, 0], ["B", "6c", 0, 0, 0.404], ["O", "18h", 0.15, 0.85, 0.5955]], "relaxed_in": "r²SCAN", "starting_structure": "a measured one from the Crystallography Open Database"}, "values": {"bulk_modulus_GPa": 78.3, "shear_modulus_GPa": 40.4, "young_modulus_GPa": 103, "poisson_ratio": 0.28, "elastically_stable": true, "elastic_constants_GPa": {"C11": 249, "C12": 70.3, "C13": 34.3, "C33": 70.6, "C44": 15.8, "C14": -3.8}, "density_g_per_cm3": 3.37, "hydrostatic_bulk_modulus_GPa": 62.5, "bulk_modulus_bounds_GPa": [62.5, 94.1], "shear_modulus_bounds_GPa": [27.9, 52.9], "universal_anisotropy_index": 5.0, "bulk_over_shear_modulus": 1.94, "young_moduli_along_x_y_z_GPa": [219, 219, 63.2], "linear_compressibilities_along_x_y_z_per_TPa": [1.8, 1.8, 12.4], "longitudinal_sound_speed_km_per_s": 6.26, "transverse_sound_speed_km_per_s": 3.46, "mean_sound_speed_km_per_s": 3.86, "debye_temperature_K": 490, "minimum_lattice_thermal_conductivity_W_per_m_K": 1.3}, "ground_state": {"method": "r²SCAN", "program": "dft", "energy_above_hull_meV_per_atom": 0, "magnetic_order": "none"}, "notes_on_the_results": {"notes": ["The crystal is so anisotropic that its polycrystal's moduli are only a rough guide."]}, "run_times": {"this_property": ["r²SCAN relaxation in a fixed cell for the elastic constants, 2 runs (11 atoms, 196 k-points, 6 steps): 7 to 12 s each on 16 vCPUs (AMD EPYC).", "r²SCAN relaxation in a fixed cell for the elastic constants, 3 runs (11 atoms, 196 k-points): from 12 s (1 step) to 38 s (6 steps) on 4 vCPUs (Intel Xeon), summing to 67 s.", "Together these used 9.5 vCPU-minutes."]}}